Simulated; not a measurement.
{"guest": "N", "face": "NiSi(111)", "about": "N in place of Ni, from the face inwards. That bears on whether it gathers at the face of a growing film of NiSi, or is buried in it. The face was cut from the crystal with a = 5.16, b = 3.36, c = 5.60 Å, with Ni and Si outermost.", "method": "Plane-wave PAW DFT in VASP 6.6.1, with its usual datasets at 450 eV. rev-vdW-DF2 made the structures, from the proposals of the learned potential PET-MAD. RPBE, BEEF-vdW and r²SCAN+rVV10 are single points on those, with all lengths scaled to each one's own lattice. The face is an ideal one, in a small cell with no other defect, and energies are electronic unless they say otherwise. The slab is Ni36Si40, 10.7 Å thick with its lowest 26 atoms held, in a cell of 0.77 nm² by 24.3 Å. Its k-mesh is 2×3 shifted for structures and 4×5 shifted for energies, which are extrapolated from a Gaussian smearing of 0.2 eV, and have a dipole correction. The slab's runs have no spin, and each state was tested for a magnet from one start in rev-vdW-DF2. As the clean slab relaxed, an atom moved by 0.33 Å from the ideal cut. Against rev-vdW-DF2's, lengths are +1.0% in RPBE, +0.5% in BEEF-vdW, -0.8% in r²SCAN+rVV10. The guest is counted from NH3 less 3/2 H2, in the gas, and the atom that it replaces from ferromagnetic solid Ni, which needn't be in equilibrium with this compound.", "search": "One Ni atom was replaced in each of 4 of its planes. At each site, PET-MAD relaxed 32 starts up to 1.5 Å off the site, and DFT the lowest one or two that stayed within 2.4 Å of it and left the other atoms on theirs. Any structure in which whole planes of the film had slid was set aside, even if lower, since these values are for the unfaulted film. The guest may be lower between the atoms, on top of the face, or where a neighbour has filled the site, none of which is sought here, and nor is any barrier.", "known_errors": ["Our check against measurements, mostly quoted ones, had only lone atoms in pure metals, with no halogen and only two on a lattice site. It added the interstitials' zero-point energies. For the deepest H's energy against the enthalpy of solution in the bulk, in 14 cases (H), rev-vdW-DF2 was off by a mean 0.11 eV (24% of their mean size), and by 21% in the changes between them, which met our mark. The first figure is 42% in RPBE, 52% in BEEF-vdW and 23% in r²SCAN+rVV10. For the face's state against the deepest, beside the enthalpy of segregation, in 15 cases (C, S, Si and H), rev-vdW-DF2 was off by a mean 0.29 eV (23% of their mean size), and by 56% in the changes between them, which missed our mark. The first figure is 25% in RPBE, 25% in BEEF-vdW and 30% in r²SCAN+rVV10. Those on a lattice site were off by 0.70 eV (50%) and 0.75 eV (79%), against measurements that we had marked beforehand as weak.", "In random samples, the differences between a case's states and tops moved by a mean 0.01 eV (1% of their mean size) and at most 0.10 eV, in 174 cases, with two more k-points each way in rev-vdW-DF2. Lone atoms' formation energies then moved by a mean 0.01 eV (1% of their mean size) and at most 0.14 eV, in 171 cases. The Bader charges' grid wasn't tested.", "Our DFT code, a second code with its own datasets, differed on the energies between states and tops by a mean 0.02 eV (1% of their mean size) and at most 0.14 eV, in 122 cases, and in r²SCAN+rVV10 by a mean 0.02 eV (1% of their mean size) and at most 0.15 eV, in 122 cases. It didn't repeat the formation energies.", "On lattice sites, a larger slab moved those differences in rev-vdW-DF2 by a mean 0.11 eV (13% of their mean size) and at most 0.53 eV, in 18 cases, and the formation energies by a mean 0.09 eV (5% of their mean size) and at most 0.59 eV, in 20 cases.", "Between the atoms, a larger slab moved those differences in rev-vdW-DF2 by a mean 0.08 eV (4% of their mean size) and at most 0.37 eV, in 9 cases, and the formation energies by a mean 0.05 eV (4% of their mean size) and at most 0.20 eV, in 9 cases.", "With three times the starts, on the same potential, 1 of 119 states and 1 of 15 tops were new or over 0.05 eV lower."], "sites": [{"site_under_the_outermost_atoms_Å": 0.3, "the_guest_lies": "beside or over the vacancy, rather than in it", "formation_energy_eV": {"rev-vdW-DF2": 1.08, "RPBE": 1.46, "BEEF-vdW": 1.15, "r²SCAN+rVV10": 1.14, "range": "0.38 eV, 31% of their mean size", "signs": "agree"}, "energy_over_that_at_4.0_Å_eV": {"rev-vdW-DF2": -1.21, "RPBE": -1.38, "BEEF-vdW": -1.45, "r²SCAN+rVV10": -1.31, "range": "0.24 eV, 18% of their mean size", "signs": "agree"}, "in_rev-vdW-DF2": {"move_off_the_site_Å": 1.39, "height_over_the_clean_face's_outermost_atoms_Å": 0.23, "nearest_neighbours_Å": {"Si": [1.8, 1.81, 1.82]}, "bader_charge_e": -2.13, "largest_move_of_a_film_atom_Å": 0.84, "it_and_its_neighbours_Å": "N 0.00 0.00 0.23; Si -1.61 0.57 -0.35; Si 1.53 0.72 -0.41; Si 0.71 -1.58 -0.34"}}, {"site_under_the_outermost_atoms_Å": 0.5, "the_guest_lies": "beside or over the vacancy, rather than in it", "formation_energy_eV": {"rev-vdW-DF2": 0.7, "RPBE": 1.1, "BEEF-vdW": 0.77, "r²SCAN+rVV10": 0.72, "range": "0.40 eV, 49% of their mean size", "signs": "agree"}, "energy_over_that_at_4.0_Å_eV": {"rev-vdW-DF2": -1.59, "RPBE": -1.75, "BEEF-vdW": -1.84, "r²SCAN+rVV10": -1.73, "range": "0.25 eV, 14% of their mean size", "signs": "agree"}, "in_rev-vdW-DF2": {"move_off_the_site_Å": 1.41, "height_over_the_clean_face's_outermost_atoms_Å": 0.19, "nearest_neighbours_Å": {"Si": [1.76, 1.79, 1.8]}, "bader_charge_e": -2.17, "largest_move_of_a_film_atom_Å": 0.84, "it_and_its_neighbours_Å": "N 0.00 0.00 0.19; Si 0.34 1.68 -0.21; Si -1.68 0.05 -0.40; Si 0.90 -1.51 -0.20"}}, {"site_under_the_outermost_atoms_Å": 1.7, "the_guest_lies": "beside or over the vacancy, rather than in it", "formation_energy_eV": {"rev-vdW-DF2": 1.26, "RPBE": 1.63, "BEEF-vdW": 1.4, "r²SCAN+rVV10": 1.35, "range": "0.37 eV, 26% of their mean size", "signs": "agree"}, "energy_over_that_at_4.0_Å_eV": {"rev-vdW-DF2": -1.03, "RPBE": -1.21, "BEEF-vdW": -1.21, "r²SCAN+rVV10": -1.11, "range": "0.18 eV, 16% of their mean size", "signs": "agree"}, "in_rev-vdW-DF2": {"move_off_the_site_Å": 2.01, "height_over_the_clean_face's_outermost_atoms_Å": 0.21, "nearest_neighbours_Å": {"Si": [1.74, 1.79, 1.82]}, "bader_charge_e": -2.15, "largest_move_of_a_film_atom_Å": 0.72, "it_and_its_neighbours_Å": "N 0.00 0.00 0.21; Si 1.02 1.33 -0.27; Si -1.66 0.03 -0.46; Si 0.33 -1.69 -0.40"}}, {"site_under_the_outermost_atoms_Å": 4.0, "the_guest_lies": "beside or over the vacancy, rather than in it", "formation_energy_eV": {"rev-vdW-DF2": 2.29, "RPBE": 2.84, "BEEF-vdW": 2.61, "r²SCAN+rVV10": 2.46, "range": "0.55 eV, 22% of their mean size", "signs": "agree"}, "in_rev-vdW-DF2": {"move_off_the_site_Å": 1.13, "height_over_the_clean_face's_outermost_atoms_Å": -3.57, "nearest_neighbours_Å": {"Si": [1.8, 1.83, 1.84], "Ni": [1.95]}, "bader_charge_e": -2.09, "largest_move_of_a_film_atom_Å": 0.42, "it_and_its_neighbours_Å": "N 0.00 0.00 -3.57; Si -1.12 1.10 -2.69; Si 1.55 -0.54 -2.77; Si -0.54 -0.66 -5.20; Ni -0.72 -1.67 -2.88"}}], "run_times": ["rev-vdW-DF2 single points on a crystal at several volumes in VASP, 2 runs (1 to 8 atoms): 356 to 1,259 s each on 16 vCPUs (AMD EPYC).", "RPBE single points on a crystal at several volumes in VASP, 2 runs (1 to 8 atoms): 41 to 200 s each on 16 vCPUs (AMD EPYC).", "BEEF-vdW single points on a crystal at several volumes in VASP, 2 runs (1 to 8 atoms): 380 to 592 s each on 16 vCPUs (AMD EPYC).", "r²SCAN+rVV10 single points on a crystal at several volumes in VASP, 2 runs (1 to 8 atoms): 106 to 719 s each on 16 vCPUs (AMD EPYC).", "a search with the learned potential PET-MAD, 5 runs (76 atoms): 60 to 115 s each on 16 vCPUs (AMD EPYC).", "rev-vdW-DF2 relaxation of a slab in VASP, with the learned potential PET-MAD choosing the steps, 6 runs (76 atoms): 556 to 873 s each on 16 vCPUs (AMD EPYC, Intel Xeon).", "rev-vdW-DF2 single point on a slab in VASP, with Bader's charges by critic2, 5 runs (76 atoms): 533 to 939 s each on 16 vCPUs (AMD EPYC).", "RPBE, BEEF-vdW and r²SCAN+rVV10 single points on a slab in VASP, 5 runs (76 atoms): 3,671 to 5,136 s each on 16 vCPUs (AMD EPYC, Intel Xeon).", "rev-vdW-DF2 test for spin in VASP, 5 runs (76 atoms): 1,320 to 4,757 s each on 16 vCPUs (AMD EPYC, Intel Xeon).", "rev-vdW-DF2 relaxation of a molecule, and its single points in four functionals, in VASP, 2 runs (2 to 4 atoms): 132 to 197 s each on 16 vCPUs (AMD EPYC, Intel Xeon)."]}